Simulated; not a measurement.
{"formula": "C12H8Cl4N2", "space_group": "C2/c", "property": "band gap", "method": {"name": "HSE06, without phonons or spin–orbit coupling, but for the values that name the coupling", "program": "dft", "known_error": ""}, "notes": ["Coordinates of k are in the reciprocal axes of the conventional cell."], "values": {"band_gap_eV": 3.7, "gap_type": "indirect", "valence_top_at": "zone-boundary point k = (1, 0, 0)", "conduction_bottom_at": "zone-boundary point k = (0.5, 0.5, −0.5)", "least_direct_gap_eV": 3.79, "least_direct_gap_at": "zone-boundary point k = (1, 0, 0)", "band_gap_with_spin_orbit_eV": 3.7}, "structure": {"cell": {"a": 23.929, "b": 3.803, "c": 17.323, "beta": 131.24}, "sites": [["C", "8f", 0.0352, 0.2063, 0.2598], ["C", "8f", 0.0368, 0.3431, 0.1862], ["C", "8f", 0.1011, 0.3608, 0.2017], ["C", "8f", 0.1041, 0.0919, 0.3511], ["C", "8f", 0.1688, 0.1032, 0.3668], ["C", "8f", 0.1693, 0.2385, 0.2922], ["H", "8f", 0.0136, 0.4481, 0.3844], ["H", "8f", 0.2202, 0.0044, 0.438], ["H", "8f", 0.2192, 0.2781, 0.6198], ["H", "8f", 0.236, 0.4199, 0.2661], ["N", "8f", 0.233, 0.2382, 0.3063], ["Cl", "8f", 0.0983, 0.4528, 0.6077], ["Cl", "8f", 0.1139, 0.077, 0.9533]], "relaxed_in": "r²SCAN+rVV10", "starting_structure": "a measured one from the Crystallography Open Database"}, "ground_state": {"method": "r²SCAN+rVV10", "program": "dft", "energy_above_hull_meV_per_atom": 255, "band_gap_eV": 3.02, "magnetic_order": "none"}, "notes_on_the_results": {"notes": ["Spin–orbit coupling doesn't change the gap in r²SCAN on this structure, and so is taken not to change HSE06's."]}, "run_times": {"this_property": ["HSE06 single point with band energies (52 atoms, 12 k-points, bands at 3 k-points): 39 s on 16 vCPUs (AMD EPYC).", "r²SCAN single point, 2 runs (52 atoms): 8 s (24 k-points) and 15 s (80 k-points) on 16 vCPUs (AMD EPYC).", "r²SCAN single point with band energies, 2 runs (52 atoms, 24 k-points): 10 s (bands at 13 k-points) and 13 s (bands at 35 k-points) on 16 vCPUs (AMD EPYC).", "r²SCAN+SOC single point with band energies (52 atoms, 24 k-points, with a search for the band edges over many further k-points): 25 s on 16 vCPUs (AMD EPYC).", "Together these used 29 vCPU-minutes.", "Of these, the runs added for a study of the band edges with spin–orbit coupling (methods run: r²SCAN, r²SCAN+SOC) used 19 vCPU-minutes.", "A calculation may also rest on runs that weren't added for it."]}}